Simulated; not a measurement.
{"formula": "AlSn4Sb5", "space_group": "R3m", "property": "Mössbauer parameters", "of": {"nucleus": "121Sb"}, "method": {"name": "r²SCAN+rVV10", "program": "dft", "known_error": "In our tests its isomer shifts missed 16 measured ones by 0.5 mm/s on average, and its quadrupole couplings missed 83 measured ones of various elements, three of them Sb's, by 10% in the median."}, "notes": ["The parameters are for atoms at rest. Velocities are for the γ ray of 37.13 keV. The coupling is eQVzz, for the ground level's tabulated quadrupole moment Q of −543 mb (Stone, IAEA, INDC(NDS)-0833, 2021). A site's number counts its element's sites in the structure's order.", "The isomer shift is against InSb, from the density at the nucleus by a straight line that is fitted to the measured shifts of 16 sites. In our tests that line put InSb itself at +0.47 mm/s, and not at zero. How well it ranks similar crystals hasn't been tested.", "Spin–orbit coupling is left out, which can move the gradients at and beside Sn and Sb. In our tests it moved some heavy elements' by next to nothing, and Bi's in Bi₂Se₃ by over half.", "The remaining notes are on the crystal's structure and ground state.", "With spin–orbit coupling a gap in r²SCAN+rVV10 is usually too narrow, so it needn't be nearer the real one than the gap without."], "caution": "The crystal's structure or ground state is in some doubt; see the notes after the results.", "structure": {"cell": {"a": 4.357, "c": 68.837}, "sites": [["Al", "3a", 0, 0, 0], ["Sn", "3a", 0, 0, 0.1952], ["Sn", "3a", 0, 0, 0.3873], ["Sn", "3a", 0, 0, 0.6079], ["Sn", "3a", 0, 0, 0.8005], ["Sb", "3a", 0, 0, 0.1543], ["Sb", "3a", 0, 0, 0.3463], ["Sb", "3a", 0, 0, 0.5477], ["Sb", "3a", 0, 0, 0.7398], ["Sb", "3a", 0, 0, 0.9619]], "relaxed_in": "r²SCAN+rVV10", "starting_structure": "a calculated one from the Alexandria database"}, "values": {"sites": {"Sb1": {"isomer_shift_mm_per_s": -0.02, "quadrupole_coupling_mm_per_s": -6.58, "Vzz_1e21_V_per_m2": 15.0, "asymmetry": 0, "Vzz_axis": "along c (towards a neighbouring Sn)"}, "Sb2": {"isomer_shift_mm_per_s": 0.82, "quadrupole_coupling_mm_per_s": -9.78, "Vzz_1e21_V_per_m2": 22.3, "asymmetry": 0, "Vzz_axis": "along c (towards a neighbouring Sn)"}, "Sb3": {"isomer_shift_mm_per_s": -1.98, "quadrupole_coupling_mm_per_s": 4.97, "Vzz_1e21_V_per_m2": -11.3, "asymmetry": 0, "Vzz_axis": "along c"}, "Sb4": {"isomer_shift_mm_per_s": -2.0, "quadrupole_coupling_mm_per_s": 5.48, "Vzz_1e21_V_per_m2": -12.5, "asymmetry": 0, "Vzz_axis": "along c"}, "Sb5": {"isomer_shift_mm_per_s": 0.47, "quadrupole_coupling_mm_per_s": -1.45, "Vzz_1e21_V_per_m2": 3.3, "asymmetry": 0, "Vzz_axis": "along c (towards a neighbouring Al)"}}, "mean_isomer_shift_mm_per_s": -0.54}, "ground_state": {"method": "r²SCAN+rVV10", "program": "dft", "energy_above_hull_meV_per_atom": 127, "magnetic_order": "none"}, "notes_on_the_results": {"notes": ["By Löwdin's projections, Sb1's valence shell holds 1.56 s and 3.40 p electrons, of which the p orbital along the axis of Vzz holds 1.04 electrons, and the two across it 1.18 each on average; Sb2's valence shell holds 1.46 s and 3.54 p electrons, of which the p orbital along the axis of Vzz holds 1.06 electrons, and the two across it 1.24 each on average; Sb4's valence shell holds 1.72 s and 3.29 p electrons, of which the p orbital along the axis of Vzz holds 1.26 electrons, and the two across it 1.02 each on average. These counts move charge from anions to cations, so they compare only between sites with like neighbours, and to about 0.03 electron. In our tests such counts followed large changes of a gradient, but not always those of about 10%. In a few test crystals an s electron was worth about −19 mm/s of shift, and a p electron +1.", "The remaining notes are on the crystal's structure and ground state.", "In r²SCAN+rVV10, a gap as narrow as this crystal's is often half the real one, or less."]}, "run_times": {"this_property": ["r²SCAN+rVV10 single point with electric field gradients (10 atoms, 169 k-points): 36 s on 4 vCPUs (AMD EPYC).", "r²SCAN+rVV10 single point (10 atoms, 169 k-points): 54 s on 4 vCPUs (AMD EPYC).", "Together these used 6.0 vCPU-minutes."]}}